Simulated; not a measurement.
{"formula": "Ba2AuGa3Ge4", "space_group": "P-4m2", "property": "Mössbauer parameters", "of": {"nucleus": "197Au"}, "method": {"name": "r²SCAN", "program": "dft", "known_error": "Those of linear gold(I) were 11 to 38% too small, and those of square-planar gold(III) up to 1.9 mm/s off, most of all where the measured one is near zero."}, "notes": ["Spin–orbit coupling is left out, which can move the gradients at and beside Au. In our tests it moved some heavy elements' by next to nothing, and Bi's in Bi₂Se₃ by over half.", "The line was fitted to shifts from −1.47 to +2.45 mm/s, so one outside that range may be further off."], "structure": {"cell": {"a": 4.709, "c": 10.28}, "sites": [["Ba", "2g", 0, 0.5, 0.2478], ["Au", "1a", 0, 0, 0], ["Ga", "1b", 0.5, 0.5, 0], ["Ga", "2g", 0, 0.5, 0.6226], ["Ge", "1c", 0.5, 0.5, 0.5], ["Ge", "1d", 0, 0, 0.5], ["Ge", "2g", 0, 0.5, 0.8737]], "relaxed_in": "r²SCAN", "starting_structure": "a calculated one from the Alexandria database"}, "values": {"sites": {"Au": {"isomer_shift_mm_per_s": null, "quadrupole_splitting_mm_per_s": -0.61, "Vzz_1e21_V_per_m2": -5.78, "asymmetry": 0, "Vzz_axis": "along c"}}}, "ground_state": {"method": "r²SCAN", "program": "dft", "energy_above_hull_meV_per_atom": 71, "magnetic_order": "none"}, "notes_on_the_results": {"notes": ["The parameters are for atoms at rest. Velocities are for the γ ray of 77.3 keV. The splitting has the sign of eQVzz, for the ground level's tabulated quadrupole moment Q of +547 mb (Stone, IAEA, INDC(NDS)-0833, 2021).", "At Au the isomer shift comes out as +2.73 mm/s.", "By Löwdin's projections in the DFT code, Au's d orbitals hold 9.62 electrons, and dxy + dx²−y² − (dxz + dyz)/2 − dz² is −0.01, with z along the axis of Vzz. These counts move charge from anions to cations, so they compare only between sites with like neighbours, and to about 0.03 electron. A positive imbalance makes Vzz more positive, but uneven p orbitals, which aren't counted, often outweigh it.", "The isomer shift is against a source in Pt, from the density at the nucleus by a straight line that is fitted to the measured shifts of 12 sites. It misses those by nearly a fifth of their range, so the shift isn't given as a value."]}, "run_times": {"this_property": ["r²SCAN single point with electric field gradients (10 atoms, 1,800 k-points): 68 s on 4 vCPUs (Intel Xeon).", "r²SCAN single point with electric field gradients on a coarser k-mesh as a check (10 atoms, 784 k-points): 59 s on 4 vCPUs (Intel Xeon).", "r²SCAN single point (10 atoms, 384 k-points): 52 s on 4 vCPUs (AMD EPYC).", "Together these used 12 vCPU-minutes."]}}